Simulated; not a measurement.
{"formula": "Li4Ca(BO3)2", "space_group": "Pnnm", "property": "point defect", "of": {"defect": "La on Ca's site"}, "method": {"name": "r²SCAN supercell at one k-point, searched from several starting structures in PBEsol, corrected for its size, and set against HSE06's band edges", "program": "VASP 6.6.1, with our DFT code for the band edges and the permittivity, and pydefect 0.10.1 for the correction"}, "notes": ["Charges from +1 to −1 were calculated, in a supercell of 104 atoms whose images lie 10.6 Å apart. There, at one mean-value k-point, away from Γ, VASP relaxed eleven defect structures with PBEsol, and then, with r²SCAN, the best at each charge that the defect held. A relaxation stops, often at its first step in the second functional, once it is predicted to gain under 4 meV more in the first or 8 meV in the second, and that gain is counted. One that runs out of steps may have up to 50 meV left. The size correction (after Kumagai and Oba) uses a static permittivity of 5.6 to 11.6 by axis.", "Where La has a partly filled d or f shell, its levels are less sure, since r²SCAN misplaces such a shell.", "This La has its usual valence at a charge of +1, so at −1 the last electrons may be trapped on the host's atoms beside it. Only the nearest neighbours are listed, so longer bonds may be left out. HSE06 often makes so wide a gap too narrow, by a few tenths of an eV or, in the widest, by over 2 eV, so levels may lie further from one edge or both than is given, and one just inside the true gap may be missed. The edges' error also passes into the formation energies of charged states, and of those with a shallow or localised carrier.", "The remaining notes are on the crystal's structure and ground state.", "The gap in r²SCAN is typically 20 to 30% too narrow, by our tests."], "structure": {"cell": {"a": 8.055, "b": 9.211, "c": 3.464}, "sites": [["Li", "4g", 0.169, 0.4523, 0], ["Li", "4g", 0.4854, 0.8019, 0], ["Ca", "2a", 0, 0, 0], ["B", "4g", 0.2274, 0.7098, 0], ["O", "4g", 0.0711, 0.6499, 0], ["O", "4g", 0.2526, 0.8584, 0], ["O", "4g", 0.3647, 0.6188, 0]], "relaxed_in": "r²SCAN", "starting_structure": "a calculated one from the Materials Project"}, "values": {"host_band_gap_eV": 6.68, "stable_charges": [1, -1], "further_charges_may_be_stable": true, "transition_levels": [{"charges": "+1/-1", "above_valence_band_eV": 5.73, "below_conduction_band_eV": 0.95}], "formation_energy_with_fermi_level_at_valence_band_top_eV": {"+1": -3.79, "0": 1.96, "-1": 7.67}, "formation_energy_with_fermi_level_in_mid_gap_eV": -0.45, "growth_for_these_energies": {"favours_the_defect": "most", "chemical_potentials_from_elements_at_0_K_eV": {"La": -2.16, "Ca": -1.96}, "in_equilibrium_with": ["solid Li₃BO₃ from the Materials Project", "solid LaB₆ from the Materials Project", "solid LaBO₃ from the Materials Project", "solid La₂₆O₂₇(BO₃)₈ from the Materials Project"]}, "capture_of_a_carrier": {"charge_before": -1, "captures": "hole", "zero_phonon_line_eV": 5.71, "relaxation_energy_eV": 2.03, "mean_phonon_energy_meV": 91, "huang_rhys_factor": null, "classical_barrier_to_nonradiative_capture_eV": 1.67, "emission_peak_if_radiative_eV": 3.68, "emission_width_at_300_K_eV": 1.04}}, "ground_state": {"method": "r²SCAN", "program": "our DFT code", "energy_above_hull_meV_per_atom": 0, "magnetic_order": "none"}, "notes_on_the_results": {"notes": ["Aligned by the mean electrostatic potential, HSE06's valence-band top lies 0.86 eV below r²SCAN's, and its conduction-band bottom 0.32 eV above r²SCAN's, whose gap is 5.50 eV with the supercell's settings. Unless it is said below, a deep level stays put while those edges move, so its depth changes by that edge's shift.", "The level (+1/−1) takes more than one electron at once, but there the charge 0 lies 0.02 eV higher, so near that a negative U isn't shown.", "At a charge of +1, it has 6 O at 2.37 to 2.48 Å, where Ca had 6 O at 2.32 to 2.42 Å. At a charge of −1, it has 6 O at 2.29 to 2.55 Å, where Ca had 6 O at 2.32 to 2.42 Å, and lies 0.3 Å off the site.", "At a charge of −1 the defect can capture a hole from the valence-band top, which frees 5.71 eV. The atoms then move, by 8.0 amu^½ Å in mass-weighted distance, and give 2.03 eV to phonons, so the emission peaks at 3.68 eV. Of that relaxation, 0.46 eV is the correction for the cell's size, mostly for the ions' polarisation beyond it. The motion and its forces are only those within the cell. By the forces that set off that motion, the phonons' mean energy is 91 meV, and so the Huang–Rhys factor is 22. That makes the band 1.01 eV wide at half its height in the cold, and 1.04 eV at 300 K. The two states' parabolas cross 1.7 eV up, which is the classical barrier to capture without light. Any error in HSE06's gap passes into these energies. This capture is at the level (0/−1), 5.71 eV above the valence-band top and 0.97 eV below the conduction-band bottom. That isn't among the levels above, since the state at a charge of 0 misses being stable by 0.02 eV where it comes nearest. In that state, with one unpaired electron and 49% of the atoms' spin on one La and two B, it has 7 O at 2.37 to 2.82 Å, where Ca had 6 O at 2.32 to 2.42 Å, and lies 0.3 Å off the site. Stiff modes rule the phonons' mean energy, and far softer ones the atoms' motion, so that Huang–Rhys factor can't be trusted. The hole is taken from its band's edge, though by this method it first traps itself in this crystal, by 1.09 eV, which would lower the zero-phonon line by as much. In our tests in GaN, this method's emission peaks were 0.15 to 0.9 eV too low.", "O₂ is taken as no richer than at 1000 K and 1 bar, and all else is at 0 K. With the Fermi level less than 3.79 eV above the valence-band top its energy is below zero, so it would form until it had pushed the Fermi level back."], "on_the_method": {"known_error": "Twenty donors' levels were 0.15 eV from measured ones on average, but the seven deeper than 0.1 eV were 0.4 off and the worst 1.4; formation energies were 0.5 eV off for Schottky and Frenkel pairs, nearly all in halides, and a like calculation of neutral oxygen vacancies was 0.8 eV off."}}, "run_times": {"this_property": ["Our DFT code, r²SCAN single point (26 atoms, 40 k-points): 9 s on 4 vCPUs (Intel Xeon).", "Our DFT code, HSE06 single point with band energies (26 atoms, 24 k-points, bands at 1 k-point): 60 s on 16 vCPUs (Intel Xeon).", "Our DFT code, r²SCAN single point with band energies (26 atoms, 108 k-points, bands at 4 k-points): 11 s on 4 vCPUs (Intel Xeon).", "Our DFT code, r²SCAN DFPT Γ-point phonons, permittivity and Born charges with their ground state (26 atoms, 40 k-points, further k-points of its own for the field's response): 39 s on 16 vCPUs (AMD EPYC).", "pydefect, finite-size charge corrections, 11 runs: 2 to 3 s each on 4 vCPUs, summing to 26 s.", "Its runs, timed or not, include those on the perfect crystal, and any on an element, but not those behind its hull of competing phases."]}}